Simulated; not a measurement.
{"film": "amorphous La₂Hf₂O₇", "gas": "H₂", "bond": "La–O", "reaction": "La–O + H₂ → La–H + H–O", "method": "Plane-wave PAW DFT in VASP 6.6.1, at Γ, in fixed periodic cells with one molecule and no spin. The learned potential PET-MAD, with D3(BJ), proposed paths from each bond's roomiest sides, chose the bonds that DFT repeats, and chose the optimiser's steps. r²SCAN+rVV10 converged every minimum and saddle on its own forces at 400 eV, and relaxed down both sides of each saddle. Vibrations, and the energies that an outcome or a doubt quotes, are also at those settings. The other energies are single points at those structures, at 600 eV and with harder PAW datasets for most non-metals, in r²SCAN+rVV10, r²SCAN, rev-vdW-DF2 and PBE0-D3(BJ), of which the last three may prefer other structures. The top and the products were also tried as a triplet and with opposed spins, in r²SCAN+rVV10.", "cells": "The film is modelled by 6 periodic cells, with no surface, which were chosen from 8 for a low energy and a wide gap. First the learned potential PET-MAD-S 1.6 quenched them from the melt at a median of about 80 K/ps, with springs to keep hot anions from pairing. r²SCAN, in an earlier build of our DFT code, then aged each by keeping whichever of over 100 local disturbances lowered it, and r²SCAN+rVV10 relaxed it to zero stress. This record uses 2 of them, with their atoms relaxed again in VASP.", "atoms_in_a_cell": {"Hf": 20, "La": 20, "O": 70}, "check_against_measurements": "These reactions missed our check against the literature, which is thin, and covers only H₂O and H₂ at Si–O, Ge–O, Si–Si and Si–N. With zero-point energies, r²SCAN+rVV10's lowest energies of reaction were 0.5 to 1.6 eV under four measured enthalpies, in silica, a sodium silicate and amorphous silicon, with one sign right. That mean error of 1.1 eV, or 530% of their size, misses both our first mark of 35% and the looser 0.3 eV that replaced it. Looking afterwards, we found each measured value between our lowest and typical ones, so these quickly made cells' most strained bonds are probably weaker than those that such measurements see. Only two of three measured orders were right, as H₂ came out harder to free from silicon than from its nitride. Two barriers met their mark of 25% on average, which says little: H₂'s release from silicon was 36% too high, and SiO₂'s typical barrier for H₂O matched a value that a model only extrapolates from the growth of cracks.", "known_errors": "In 14 such reactions of small molecules, all four functionals put the top too low against CCSD(T), by 0.16 to 0.23 eV on average (12 to 18%). So their agreement doesn't bound the error, and a rate may be 10³ to 10⁴ times too high at 25 °C, though tunnelling would raise the true one. Their energies of reaction were 0.03 to 0.05 eV off (4 to 8%). At 26 bonds in films, none of them a sulphide or selenide, our second DFT code agreed in r²SCAN+rVV10 to about 0.01 eV (1 to 2%). So did a 2×2×2 mesh, but for In₂O₃ and silicon's Si–Si, where it was 0.05 to 0.08 eV higher (3 to 13%). The search can miss the molecule's lowest pose near a bond, which leaves a barrier too low. The rest is by the learned potential. In a cell twice as wide, tops moved by 0.05 eV on average (3%) and products by 0.08 eV (13%), mostly down. The choice of random bonds leaves a typical value unsure by about 0.2 eV (11% of a top, and 27% of an energy of reaction), and a lowest value depends on these cells' few most strained bonds. The search is less sure in a film with a metal. In three of six such cases, twice the effort found a top or products 0.3 to 0.4 eV lower (about half the lowest values' mean size). It moved medians by up to 0.4 eV (45% of their mean size) for H₂O, and by up to 1.9 eV (160%) for HBr in Al₂O₃, so a large molecule's typical values in a dense film mean little.", "definitions": "The molecule H–Y splits across one of the film's bonds M–X, to give M–Y and X–H. Here M is La, X is O, and Y is the molecule's other H. At a metal, Y usually ends among several cations, of which M is only one and needn't be the nearest, so a film's different bonds can give much the same products. Energies over the free gas include the strain of making room in a cell of fixed volume, which a surface would spare, and which can outweigh the bonds' own energies in a dense film or for a large molecule. The molecule reacts alone, inside the film. A second molecule, a surface, a charge or a radical can lower the barrier greatly. Other reactions, as where H goes to an atom that isn't bonded to M, weren't searched, and may be easier or end lower. These products too may lie lower once they have moved further apart. The top is the path's highest saddle, and the barrier counts from the lowest minimum found before it, which is usually the intact molecule near the bond or bound to M. Its way through the film to that minimum isn't included, and may be the slower step. The potential also proposed other forms of the molecule and of the products near the path's two ends, and the ways between those and the path weren't followed. The energy of reaction is that of the products' lowest form found. Where the film relaxed lower once the gas was taken away, energies count from that. Rates are for one bond, by harmonic transition-state theory, with no tunnelling or back reaction. Only the molecule, M, X and X's own H vibrate, none more softly than 60 cm⁻¹. A prefactor goes with the barrier as given, and so holds the zero-point term. The rate at 1 bar is the rate once there times the chance that a molecule is there, in equilibrium with an ideal gas, and free energies have each gas at 1 bar. The film needn't last at these temperatures.", "search": "The cells have 270 such bonds. The potential searched 16 at random, and 16 more whose tops or products were their cell's lowest in a quicker look at the rest. At the random ones it found a saddle at 9, products that didn't last at 4, the molecule splitting at another bond first at 2 and no path at 1. Those counts aren't DFT's.", "summary_eV": {"the lowest energy of reaction": {"r²SCAN+rVV10": -0.54, "r²SCAN": -0.41, "rev-vdW-DF2": -0.38, "PBE0-D3(BJ)": -0.71, "note": "M and X stay bonded."}, "a typical barrier": {"note": "None is given at a metal, where it would mostly measure dragging a bound molecule from another cation to a crowded bond."}}, "methods_agree_on": {"the sign of the lowest energy of reaction": true}, "bonds": [{"cell": 1, "atoms_M_and_X": [28, 98], "chosen_for": "being typical", "no_result": "r²SCAN+rVV10 gave no result here. The search hadn't ended after 29 DFT calculations."}, {"cell": 1, "atoms_M_and_X": [29, 73], "chosen_for": "a low top", "no_result": "r²SCAN+rVV10 gave no result here. The search hadn't ended after 39 DFT calculations."}, {"cell": 1, "atoms_M_and_X": [35, 91], "chosen_for": "being typical", "no_result": "r²SCAN+rVV10 gave no result here. The search hadn't ended after 28 DFT calculations."}, {"cell": 1, "atoms_M_and_X": [36, 82], "chosen_for": "being typical", "no_result": "r²SCAN+rVV10 gave no result here. The search hadn't ended after 24 DFT calculations."}, {"cell": 1, "atoms_M_and_X": [37, 47], "chosen_for": "being typical", "no_result": "r²SCAN+rVV10 gave no result here. The search hadn't ended after 57 DFT calculations."}, {"cell": 1, "atoms_M_and_X": [38, 95], "chosen_for": "a low top", "no_result": "r²SCAN+rVV10 gave no result here. The search hadn't ended after 29 DFT calculations."}, {"cell": 2, "atoms_M_and_X": [23, 80], "chosen_for": "a low top", "no_result": "r²SCAN+rVV10 gave no result here. The search hadn't ended after 38 DFT calculations."}, {"cell": 2, "atoms_M_and_X": [25, 52], "chosen_for": "a low top and low products", "no_result": "r²SCAN+rVV10 gave no result here. The search hadn't ended after 33 DFT calculations."}, {"cell": 2, "atoms_M_and_X": [26, 52], "chosen_for": "low products", "outcome": "r²SCAN+rVV10's search for the path failed here. The search hadn't ended after 18 DFT calculations. A separate relaxation, from the potential's products, did converge, and only those products are given. M and X stay bonded in the products.", "over_the_free_gas_and_the_bare_film_eV": {"products": {"r²SCAN+rVV10": -0.54, "r²SCAN": -0.41, "rev-vdW-DF2": -0.38, "PBE0-D3(BJ)": -0.71}}, "r²SCAN+rVV10": {"zero-point_energies_to_add_eV": {"products": 0.21}, "bare_film": {"M's_neighbours_Å": "O 2.28, O 2.35, O 2.43, O 2.52, O 2.62, O 2.64, O 2.79", "X's_neighbours_Å": "La 2.24, La 2.28, La 2.52", "angles_at_X_from_M_degrees": [91, 147], "distances_Å": {"M–X": 2.28}, "Bader_charges": {"M": 2.12, "X": -1.35}, "gap_at_Γ_eV": {"r²SCAN+rVV10": 4.23, "PBE0-D3(BJ)": 6.05}}, "products": {"distances_Å": {"M–X": 2.62, "M–Y": 2.35, "Y–H": 3.49, "X–H": 1.0}, "Bader_charges": {"M": 2.12, "X": -1.4, "Y": -0.6, "H": 0.62}, "Y's_neighbours_Å": "Hf 2.09, La 2.35, La 2.62", "other_bonds_changed": {"made": {"Hf–H(Y)": 1}}, "gap_at_Γ_eV": {"r²SCAN+rVV10": 4.29, "PBE0-D3(BJ)": 5.97}}, "atoms_about_M_in_the_products_Å": "La(M) 0.00 0.00 0.00; O 1.80 0.10 -1.50; H(Y) -0.73 -1.27 1.83; O -0.64 2.32 -0.09; O 1.56 1.56 1.17; O 0.49 -2.46 -0.25; O(X) -2.51 -0.73 0.11; O -1.06 -0.61 -2.34; O 1.86 -1.40 1.90; H(H) -3.01 -0.21 -0.59; La -1.58 -2.77 -1.30; Hf 0.36 -3.04 1.67; O -1.62 -3.54 1.12; Hf -2.53 0.35 -3.21; O -3.71 0.91 -1.62; La -3.26 -1.91 2.05; La -0.37 -0.02 4.35; O 0.16 -2.54 3.66; O -2.46 -1.20 4.00", "rates": {"25 °C": {"free_energy_of_reaction_eV": -0.04}, "400 °C": {"free_energy_of_reaction_eV": 0.45}, "900 °C": {"free_energy_of_reaction_eV": 1.1}}}}, {"cell": 2, "atoms_M_and_X": [29, 69], "chosen_for": "being typical", "no_result": "r²SCAN+rVV10 gave no result here. The search hadn't ended after 66 DFT calculations."}, {"cell": 2, "atoms_M_and_X": [40, 47], "chosen_for": "being typical", "no_result": "r²SCAN+rVV10 gave no result here. The search hadn't ended after 40 DFT calculations."}], "run_times": ["a relaxation of the film alone, in VASP, with no result: 7,528 s on 16 vCPUs (Intel Xeon).", "r²SCAN+rVV10 relaxation of the film alone, in VASP, 2 runs (110 atoms): 914 to 8,326 s each on 16 vCPUs (AMD EPYC).", "a search for the reaction's paths with the learned potential PET-MAD and D3(BJ), 2 runs (112 atoms): 5,937 to 8,210 s each on 8 vCPUs (AMD EPYC).", "r²SCAN+rVV10 search for the saddle and its two sides, in VASP, with the learned potential PET-MAD choosing the steps, 11 runs (112 atoms): 28,895 to 30,003 s each on 16 vCPUs (AMD EPYC, Intel Xeon).", "r²SCAN+rVV10 relaxation of the products, in VASP, with the learned potential PET-MAD choosing the steps, 11 runs (112 atoms): 708 to 23,010 s each on 16 vCPUs (AMD EPYC, Intel Xeon).", "single points in r²SCAN+rVV10, then rev-vdW-DF2, then r²SCAN, then PBE0-D3(BJ), in VASP, 3 runs (2 to 112 atoms): 162 to 23,819 s each on 16 vCPUs (AMD EPYC, Intel Xeon).", "r²SCAN+rVV10 vibrations of the reacting atoms, by finite differences, in VASP, 2 runs (110 to 112 atoms): 3,420 to 18,474 s each on 16 vCPUs (Intel Xeon).", "single points with other spins, in VASP, with no result as it passed its time limit: 10,804 s on 16 vCPUs (AMD EPYC).", "r²SCAN+rVV10 single points with no spin, opposed spins and as a triplet, in VASP (112 atoms): 8,962 s on 32 vCPUs (AMD EPYC).", "r²SCAN+rVV10 relaxation of the film once the gas is taken out, in VASP, with the learned potential PET-MAD choosing the steps (110 atoms): 1,447 s on 16 vCPUs (AMD EPYC).", "r²SCAN+rVV10 relaxation and vibrations of the free gas, in VASP (2 atoms): 198 s on 16 vCPUs (AMD EPYC)."]}